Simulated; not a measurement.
{"formula": "Hf5N4", "space_group": "R-3m", "property": "orbital make-up of the electronic states", "method": {"name": "r²SCAN, with Löwdin's projections of the states", "program": "our DFT code", "known_error": "In our tests on 61 crystals, our DFT code and VASP agreed within 0.05 eV on a centre and 1 point on a share nine times in ten, but another choice of orbitals often changes a share by 10 to 60% of itself, and typically moves a centre by 0.1 eV, or by 0.3 for an early metal's d and 0.7 for a metal's p."}, "notes": ["Our DFT code projects the states on free atoms' orbitals, made orthogonal by Löwdin's method, and our own script averages over energy, so counts and shares are approximate.", "A shell's centre is the mean energy of the middle 80% of its filled states, over all its element's atoms, and its marks are the means around their 10% and 90% points. Its count includes its share of the bonds, so a formally empty shell has one too.", "What a shell has below the lowest energy that is counted, as in the 2s bands of N, O and F, is left out, so its count can be short.", "Energies are from the Fermi level, and states are counted down to −12 eV. A shell may have gaps between its marks, so its centre is a mean and needn't be a level. Weight in a distant band can pull a mark far out, and the centre too.", "Densities of states are of both spins, and are converged to about 5%, except beside narrow peaks and in dips. Those at the Fermi level are averaged over about 0.1 eV, so beside a steep edge they take in its tail.", "The rest of the states lies in shells that aren't named, such as most elements' outer s, or in no orbital, as between the atoms. Most metals' empty p shells aren't projected on, so their neighbours' counts and shares take in part of that weight.", "These states are calculated without spin–orbit coupling, which would split Hf 5d.", "The remaining notes are on the crystal's structure and ground state.", "Another structure of this formula, one from Alexandria in space group I4/m, lies 21 meV per atom below the crystal."], "values": {"filled_shells": {"Hf 5d": {"electrons_per_atom": 2.5, "centre_eV": -3.76, "lower_mark_eV": -7.2, "upper_mark_eV": -0.5}, "N 2p": {"electrons_per_atom": 4.1, "centre_eV": -5.83, "lower_mark_eV": -7.5, "upper_mark_eV": -4.0}}, "states_at_the_fermi_level_per_eV_per_atom": 0.46, "mean_states_per_eV_per_atom_in_ranges_from_the_fermi_level": {"−1.5 to 0 eV": 0.33, "−0.3 to 0 eV": 0.35, "0 to 0.3 eV": 0.5, "0 to 1.5 eV": 0.38}, "shares_at_the_fermi_level_percent": {"Hf 5d": 80, "N 2p": 12, "the rest": 8}, "states_at_the_fermi_level_per_eV_per_atom_of_its_element": {"Hf 5d": 0.66, "N 2p": 0.12}}, "structure": {"cell": {"a": 3.191, "c": 39.375}, "sites": [["Hf", "3a", 0, 0, 0], ["Hf", "6c", 0, 0, 0.1997], ["Hf", "6c", 0, 0, 0.401], ["N", "6c", 0, 0, 0.0986], ["N", "6c", 0, 0, 0.3001]], "relaxed_in": "r²SCAN", "starting_structure": "a calculated one, made by putting other elements into a structure from the Materials Project or the Crystallography Open Database and relaxing it with the learned potential PET-OMat"}, "ground_state": {"method": "r²SCAN", "program": "our DFT code", "energy_above_hull_meV_per_atom": 65, "magnetic_order": "none"}, "notes_on_the_results": {"notes": ["Within 1.5 eV of the Fermi level the density of states, per eV and atom and averaged over about 0.1 eV, is highest (0.54) at +0.10 eV. It stays above half of that from −0.62 to +0.47 eV. Within 1.5 eV of the Fermi level it is lowest (0.25) at +0.60 eV."]}, "run_times": {"this_property": ["Our DFT code, r²SCAN single point with density of states (9 atoms, 13×13×13 k-mesh, 24×24×24 k-mesh for the density of states): 68 s on 16 vCPUs (AMD EPYC)."]}}